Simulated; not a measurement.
{"series": "Substitutional S at the 90° Shockley partial (double period) in diamond-cubic elements", "what_changes": "the host", "about": "These values are gathered from the members' own records, and the series may have further members that aren't given here. A pair of members is compared in the methods that have both. The methods disagree on it if two put it in opposite orders, each by more than any stated margin, and it's otherwise too close to tell if one is within that margin. Signs are counted likewise. A percentage is null where the mean size is within the margin. Agreement between methods doesn't show that they're right.", "quantities": [{"quantity": "the binding energy at the best place found, with the Fermi level at mid-gap unless a note says otherwise, in eV (positive for attraction)", "methods_and_checks": ["Plane-wave PAW DFT, on periodic arrays of dislocations 1 to 4 nm apart. r²SCAN relaxed the structures, and the other methods are single points. This kind of calculation missed its small check against measurements. In Si, r²SCAN binds neutral O 44% and neutral B 90% more strongly than measured, and neutral Au 53% more weakly, though measurements average over sites. A weaker check of sites, mostly against images of nitride alloys, passed with 9 of 10: in eight cases in GaN, AlN and diamond (four from one experiment) r²SCAN puts the solute on the observed side of the core, as its size alone would, and in GaN it picks the dislocation that gathers more Al, but not the one that gathers more Mg. Binding energies in other hosts, and the charge levels, are unchecked."], "members": [{"member": "diamond", "note": "Its charge is 0 at the core and +1 in the perfect crystal.", "r²SCAN": 4.23, "HSE06": 4.23, "dielectric-dependent r²SCAN hybrid": 4.23}, {"member": "Si", "note": "Its charge is 0 at the core and +1 in the perfect crystal.", "r²SCAN": 1.28, "HSE06": 1.29, "dielectric-dependent r²SCAN hybrid": 1.32}, {"member": "Ge", "note": "Its charge is 0 at the core and +1 in the perfect crystal. Its record lists doubts.", "r²SCAN": 1.42, "HSE06": 1.49, "dielectric-dependent r²SCAN hybrid": 1.45}], "agreement": {"margin": 0.03, "all methods": {"on_each_member's_sign": {"agree": 3, "disagree": 0}, "on_each_pair's_order": {"agree": 3, "disagree": 0}}, "HSE06 against r²SCAN": {"on_each_member's_sign": {"agree": 3, "disagree": 0}, "on_each_pair's_order": {"agree": 3, "disagree": 0}, "mean_difference": 0.0267, "mean_absolute_difference_as_percent_of_the_mean_size": 1.2, "mean_absolute_difference_in_changes_between_members_as_percent_of_their_mean_size": 2.4}, "dielectric-dependent r²SCAN hybrid against r²SCAN": {"on_each_member's_sign": {"agree": 3, "disagree": 0}, "on_each_pair's_order": {"agree": 3, "disagree": 0}, "mean_difference": 0.0233, "mean_absolute_difference_as_percent_of_the_mean_size": 1.0, "mean_absolute_difference_in_changes_between_members_as_percent_of_their_mean_size": 1.4}}}]}